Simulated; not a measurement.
{"formula": "BaMn2Sb2", "space_group": "I4/mmm", "property": "sound speeds, the Debye temperature, and rough estimates of the thermal conductivity", "method": {"name": "Christoffel's equation for sound, starting from the crystal as relaxed in SCAN", "program": "VASP 6.6.1", "run_in": "SCAN", "by_quantity": ["Debye temperature, longitudinal speed of sound, transverse speed of sound: SCAN, from the elastic constants"], "in_general": "The elastic constants, from strained cells in the ground state's own method, give the speeds and the Debye temperature. Cahill's model gives the conductivity of a glass, and Slack's formula a rough one for the crystal, with no scattering calculated and the anharmonicity guessed from Poisson's ratio. In our test on 51 measured crystals, with r²SCAN's elastic constants, Slack's was typically off by a factor of 2.6, either way. The ground state's own program gives the stresses. Our own scripts fit the elastic constants to them, and apply the published formulas."}, "values": {"longitudinal_sound_speed_of_a_polycrystal_in_km/s": 3.31, "shear_sound_speed_of_a_polycrystal_in_km/s": 1.85, "Debye_mean_of_the_sound_speeds_in_km/s": 2.03, "highest_sound_speed_in_any_direction_in_km/s": 3.76, "lowest_sound_speed_in_any_direction_in_km/s": 1.59, "acoustic_impedance_of_a_polycrystal_in_MRayl": 19.6, "Debye_temperature_from_the_elastic_constants_in_K": 200, "least_lattice_thermal_conductivity_at_300_K_by_Cahill's_model_in_W/(m_K)": 0.41, "lattice_thermal_conductivity_at_300_K_by_Slack's_formula_in_W/(m_K)": 3.2}, "structure": {"cell": {"a": 4.409, "c": 14.197}, "sites": [["Ba", "2a", 0, 0, 0], ["Mn", "4d", 0, 0.5, 0.25], ["Sb", "4e", 0, 0, 0.3634]], "relaxed_in": "SCAN", "starting_structure": "a calculated one from the Materials Project"}, "notes_on_the_results": {"notes": ["Sound, from the elastic constants by VASP's SCAN: in a polycrystal 3.31 km/s lengthwise and 1.85 in shear, from a bulk modulus of 38.0 GPa, a shear modulus of 20.1 GPa and a density of 5.91 g/cm³. Its acoustic impedance is 19.6 MRayl.", "The three waves' speeds in km/s are 3.76, 1.91 and 1.74 along a; 2.80, 1.74 and 1.74 along c. Over all directions they range from 1.59 to 3.76.", "Debye temperature: 200 K, from a mean speed of 2.03 km/s, which is over the single crystal's directions and weights the slowest waves most.", "Cahill's model gives 0.41 W/(m K) at 300 K for the conductivity that its lattice would have as a glass, which is roughly the least that it could have.", "Slack's formula gives 3.2 W/(m K) at 300 K, for 5 atoms in the primitive cell and a Grüneisen parameter of 1.63, which is only guessed from Poisson's ratio, 0.28. No scattering of phonons was calculated."]}, "run_times": {"this_calculation": ["The learned potential PET-OMat, finite-difference Hessian to precondition DFT's relaxation, 5 runs (5 atoms): 8 to 11 s each on 4 vCPUs (Intel Xeon), summing to 47 s.", "VASP, SCAN relaxation in a fixed cell for the elastic constants, 5 runs (5 atoms, 15×15×15 k-mesh, spin-polarised): from 33 min (3 steps) to 3.0 h (6 steps) on 32 vCPUs, summing to 9.9 h.", "Together these used 318 vCPU-hours."]}}